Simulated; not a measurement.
{"material": "amorphous SiO₂/largely crystalline HfO₂ with an oxide layer of 75% Sr and 25% Eu", "family": "dipole layers between amorphous silica and largely crystalline hafnia", "design": {"dopant": "Eu", "codopant": "Sr", "share": 75}, "added_cations_1e14_per_cm2": {"Eu": 1.81, "Sr": 5.44}, "method": "Learned potentials made this structure. NEP89 quenched the two films, and PET-MAD relaxed them, and then, with every mass set to 25 u, melted the middle of the stack at 5000 K, held it at 3200 K for 4.5 ps, cooled it to 1400 K in 9 ps and then to 100 K, and relaxed it. r²SCAN in VASP at 420 eV (PAW, Γ point, dipole correction) then relaxed it for up to 12 steps, towards 0.12 eV/Å. Atoms tagged 0 stayed where the potentials put them, and those tagged 2 moved as one body. A threshold shift is the vacuum step of a blank, which is the same stack with a layer of HfO₂, less this stack's. The learned potential is poor for open 4f shells, so it melted Y in place of Eu, and only the DFT relaxation tells the two apart. There Eu is trivalent, with its 4f electrons held in the core, so their levels are left out of the gap. Our DFT code has no PAW file of Eu, Gd or Yb with 4f in the core, so VASP calculated these cells. The undoped ones are our DFT code's.", "check_against_measurements": "This method missed its check: for six elements, differences between mean shifts were 0.32 V off, where 0.25 was allowed and predicting no change gives 0.44. That supports a large change's direction, and not its size. The other quantities are unchecked. No measured shift was compared for Eu. Measured with Sr alone, in other stacks: the most negative of five caps of unknown dose (Kirsch et al., Applied Physics Letters, 2008), whose shifts were 0.25 to 0.6 V in size (Sivasubramani et al., VLSI Symposium 2007).", "limits": "There is no silicon channel, gate metal or fixed charge, and the layer was put at the interface by hand. The potentials have no explicit long-range electrostatics. PET-MAD's energies favour large dipoles more than r²SCAN's do, so it probably exaggerates differences between layers. The slab's free faces can set its gap. The melt's height is fixed by an assumed volume for each oxide, which the added thickness mostly repeats.", "note": "This is one small glass. Its step scatters from glass to glass by 0.6 to 1.2 V, depending on the layer, so only the mean of many is a prediction. A state's shares are of its weight inside VASP's PAW spheres, and another division would give other shares.", "zero_of_the_shifts": "The blank only adds HfO₂ to HfO₂, which should shift nothing, yet its vacuum step lies 0.26 ± 0.05 V from that of the stack with no layer, for an unknown cause. So the zero of these shifts is unsure by about that much, and those from the blank were mostly more negative than the measured ones.", "threshold_shift_of_all_cells_V": {"mean": -1.008, "standard_error": 0.083, "cells": 128, "mean_from_the_stack_with_no_layer": -0.743}, "r2SCAN": {"vacuum_step_hafnia_less_silica_eV": 1.667, "slab_gap_eV": 2.223, "highest_filled_state_shares": {"O": 0.95, "Si": 0.0, "Hf": 0.05, "Sr": 0.0, "Eu": 0.0}, "lowest_empty_state_shares": {"O": 0.58, "Si": 0.4, "Hf": 0.0, "Sr": 0.02, "Eu": 0.0}, "threshold_shift_V": -2.401, "largest_force_left_eV_per_angstrom": 0.076, "dopants": {"Eu": {"effective_coordination_number": 5.65, "oxygen_bond_angstrom": 2.311, "share_of_its_oxygens_on_Si": 0.08, "share_of_its_oxygens_on_Hf": 0.92}, "Sr": {"effective_coordination_number": 4.88, "oxygen_bond_angstrom": 2.508, "share_of_its_oxygens_on_Si": 0.36, "share_of_its_oxygens_on_Hf": 0.68}}, "Si_O_Si_bridges": 45, "oxygens_on_one_Si": 6, "O_O_bonds": 0}, "structure_from_the_learned_potentials": {"cell_angstrom": [10.5, 10.5, 29.0], "elements": "O O Si O O O O O O O Si O O O Si Si O O Si Si O O Si Si O O Si O Si Si O Si Si Si Si Si O Si Si O Si O Si O O O O O Si O O O O O O Si O O O O O O O Si O O Si O O O O O O Hf Hf Hf O O O Hf O O O O O Hf O O O Hf Hf Hf O O O Hf O O O O O Hf O O O O O O O Hf O O O O Hf O Hf O O Hf Hf O O O Hf O O O O O Hf O Hf Hf Hf Hf O Hf O O O Hf O Hf Sr O Sr O O Sr O O Sr Sr O Sr Eu O Eu O O", "tags": "10100010110100101111011010000011100011111111101011110000100000100001011122112221211122111112122221211212212122121111121221112222222111121112222111111111111111111", "positions_angstrom": [[8.721, 8.71, 9.956], [10.096, 2.97, 5.965], [0.266, 0.453, 10.964], [10.276, 7.886, 8.088], [8.275, 9.634, 7.445], [0.673, 5.413, 7.207], [7.941, 4.688, 10.476], [6.567, 9.819, 5.3], [1.34, 6.496, 9.67], [1.348, 1.351, 11.731], [7.968, 6.648, 6.314], [10.44, 7.444, 11.67], [10.433, 0.871, 7.51], [6.603, 4.826, 8.306], [6.555, 9.608, 12.299], [10.237, 1.318, 5.955], [5.728, 2.822, 14.334], [9.648, 0.386, 15.869], [7.98, 1.564, 10.734], [2.374, 5.152, 13.262], [8.426, 7.992, 5.458], [3.339, 3.17, 10.738], [7.471, 4.118, 11.979], [3.906, 7.888, 7.864], [2.451, 8.586, 11.211], [9.047, 0.356, 5.33], [1.273, 0.52, 8.34], [5.052, 3.951, 6.484], [8.095, 9.594, 5.832], [8.754, 8.41, 8.397], [5.807, 3.799, 11.894], [3.843, 9.32, 10.653], [3.328, 1.963, 9.732], [2.573, 0.771, 5.801], [4.541, 2.48, 6.935], [5.128, 10.182, 5.965], [3.695, 0.39, 10.231], [1.962, 2.22, 12.992], [9.232, 8.575, 11.498], [7.088, 0.316, 11.256], [7.939, 3.92, 9.037], [5.124, 9.089, 11.636], [4.774, 3.282, 13.135], [3.973, 4.723, 13.382], [1.842, 5.945, 14.499], [2.347, 10.496, 7.236], [8.061, 2.564, 12.035], [4.578, 6.407, 7.715], [1.488, 7.244, 11.121], [2.367, 6.108, 11.896], [7.807, 8.485, 12.262], [7.417, 2.408, 9.429], [7.896, 7.128, 7.883], [5.435, 1.147, 6.647], [3.135, 2.264, 6.139], [9.962, 4.317, 6.927], [9.512, 1.263, 10.344], [4.354, 2.448, 8.542], [2.32, 7.533, 7.625], [6.473, 6.124, 5.957], [8.878, 5.3, 6.204], [1.109, 0.936, 5.12], [4.189, 8.35, 9.376], [0.96, 6.769, 8.1], [9.624, 3.639, 8.374], [4.681, 8.892, 6.85], [5.628, 5.337, 7.108], [1.882, 1.87, 8.978], [3.78, 10.468, 5.041], [10.049, 9.902, 11.983], [1.515, 3.808, 12.908], [0.886, 10.142, 9.66], [5.777, 5.657, 21.948], [7.031, 2.155, 23.53], [8.463, 0.337, 17.773], [5.282, 2.491, 16.359], [8.5, 5.659, 22.135], [5.777, 2.156, 21.948], [5.739, 0.406, 23.904], [3.273, 7.639, 18.547], [5.738, 7.412, 23.904], [4.618, 0.379, 20.324], [4.433, 0.598, 16.318], [9.853, 2.005, 18.048], [0.485, 3.908, 23.896], [9.616, 7.408, 22.423], [3.34, 7.933, 16.543], [9.78, 7.428, 20.377], [7.286, 3.36, 19.37], [3.367, 0.449, 18.178], [0.447, 1.785, 16.114], [7.034, 9.154, 23.53], [9.688, 9.167, 18.108], [3.252, 2.158, 22.144], [5.78, 9.152, 21.946], [9.614, 3.907, 22.422], [0.485, 0.407, 23.897], [3.477, 3.492, 16.613], [8.501, 9.156, 22.136], [3.871, 5.71, 18.33], [4.724, 9.274, 18.207], [4.364, 7.41, 22.434], [4.727, 2.112, 18.338], [8.181, 7.406, 23.953], [2.926, 3.908, 23.956], [4.523, 7.612, 20.253], [5.738, 3.91, 23.905], [1.327, 4.242, 18.911], [8.179, 3.908, 23.948], [1.776, 9.156, 23.53], [9.793, 3.894, 20.346], [0.484, 7.407, 23.897], [8.973, 5.751, 18.192], [10.116, 0.415, 20.238], [5.969, 2.075, 19.913], [9.481, 7.335, 15.829], [0.421, 2.296, 19.769], [0.528, 5.652, 21.94], [6.378, 7.159, 16.3], [1.778, 5.655, 23.528], [7.033, 5.658, 23.529], [1.294, 7.134, 18.825], [1.762, 0.52, 16.972], [2.235, 9.446, 19.124], [9.615, 0.408, 22.424], [3.249, 9.16, 22.144], [2.925, 0.408, 23.959], [3.25, 5.659, 22.142], [0.524, 2.155, 21.942], [8.181, 0.406, 23.951], [4.366, 0.408, 22.435], [7.15, 0.379, 19.379], [8.088, 7.603, 17.199], [0.364, 9.029, 19.745], [5.914, 9.175, 19.84], [4.366, 3.91, 22.433], [9.665, 3.337, 15.665], [3.278, 3.78, 18.627], [4.544, 3.748, 20.284], [0.526, 9.153, 21.942], [8.498, 2.157, 22.136], [1.778, 2.157, 23.528], [2.924, 7.408, 23.957], [10.466, 5.69, 19.536], [0.874, 8.756, 16.164], [3.606, 2.144, 13.048], [4.332, 5.147, 10.334], [7.388, 9.513, 16.766], [7.161, 7.852, 19.105], [7.968, 1.41, 14.406], [7.256, 1.734, 16.738], [6.196, 4.224, 16.873], [4.403, 5.724, 15.905], [6.19, 5.615, 19.542], [6.339, 10.023, 13.815], [9.866, 5.444, 14.482], [5.376, 9.152, 15.982], [7.951, 5.002, 13.148], [8.233, 3.72, 17.43], [2.304, 1.924, 19.239], [1.312, 1.618, 14.308]]}, "structure_after_r2SCAN": {"cell_angstrom": [10.5, 10.5, 29.0], "elements": "O O Si O O O O O O O Si O O O Si Si O O Si Si O O Si Si O O Si O Si Si O Si Si Si Si Si O Si Si O Si O Si O O O O O Si O O O O O O Si O O O O O O O Si O O Si O O O O O O Hf Hf Hf O O O Hf O O O O O Hf O O O Hf Hf Hf O O O Hf O O O O O Hf O O O O O O O Hf O O O O Hf O Hf O O Hf Hf O O O Hf O O O O O Hf O Hf Hf Hf Hf O Hf O O O Hf O Hf Sr O Sr O O Sr O O Sr Sr O Sr Eu O Eu O O", "tags": "10100010110100101111011010000011100011111111101011110000100000100001011122112221211122111112122221211212212122121111121221112222222111121112222111111111111111111", "positions_angstrom": [[8.711, 8.731, 9.944], [10.096, 2.97, 5.965], [0.272, 0.531, 10.989], [10.276, 7.886, 8.088], [8.275, 9.634, 7.445], [0.673, 5.413, 7.207], [7.952, 4.7, 10.479], [6.567, 9.819, 5.3], [1.324, 6.518, 9.672], [1.376, 1.398, 11.759], [7.968, 6.648, 6.314], [10.425, 7.51, 11.653], [10.433, 0.871, 7.51], [6.603, 4.826, 8.306], [6.558, 9.702, 12.276], [10.237, 1.318, 5.955], [5.754, 2.997, 14.381], [9.729, 0.841, 15.995], [7.972, 1.61, 10.737], [2.349, 5.248, 13.284], [8.426, 7.992, 5.458], [3.335, 3.226, 10.704], [7.477, 4.172, 12.01], [3.906, 7.888, 7.864], [2.442, 8.637, 11.175], [9.047, 0.356, 5.33], [1.273, 0.52, 8.34], [5.052, 3.951, 6.484], [8.095, 9.594, 5.832], [8.754, 8.41, 8.397], [5.803, 3.908, 11.93], [3.844, 9.362, 10.649], [3.318, 1.998, 9.732], [2.573, 0.771, 5.801], [4.541, 2.48, 6.935], [5.128, 10.182, 5.965], [3.685, 0.424, 10.22], [1.97, 2.323, 13.012], [9.212, 8.636, 11.497], [7.096, 0.322, 11.153], [7.932, 3.932, 9.053], [5.124, 9.14, 11.632], [4.779, 3.407, 13.198], [3.961, 4.848, 13.378], [1.798, 6.079, 14.481], [2.347, 10.496, 7.236], [7.988, 2.59, 12.05], [4.578, 6.407, 7.715], [1.473, 7.294, 11.116], [2.362, 6.192, 11.9], [7.789, 8.547, 12.265], [7.411, 2.423, 9.411], [7.896, 7.128, 7.883], [5.435, 1.147, 6.647], [3.135, 2.264, 6.139], [9.962, 4.317, 6.927], [9.528, 1.367, 10.381], [4.354, 2.448, 8.542], [2.32, 7.533, 7.625], [6.473, 6.124, 5.957], [8.878, 5.3, 6.204], [1.109, 0.936, 5.12], [4.192, 8.386, 9.362], [0.96, 6.769, 8.1], [9.624, 3.639, 8.374], [4.681, 8.892, 6.85], [5.628, 5.337, 7.108], [1.884, 1.885, 8.948], [3.78, 10.468, 5.041], [10.028, 9.965, 11.968], [1.547, 3.902, 12.838], [0.862, 10.189, 9.675], [5.85, 6.174, 21.99], [7.105, 2.672, 23.571], [8.543, 0.826, 17.898], [5.374, 2.946, 16.457], [8.573, 6.176, 22.177], [5.851, 2.673, 21.989], [5.813, 0.924, 23.946], [3.352, 8.123, 18.622], [5.811, 7.929, 23.946], [4.675, 0.897, 20.354], [4.507, 1.074, 16.427], [9.942, 2.477, 18.102], [0.558, 4.425, 23.938], [9.69, 7.925, 22.464], [3.392, 8.37, 16.595], [9.858, 7.948, 20.432], [7.312, 3.898, 19.424], [3.452, 0.956, 18.28], [0.516, 2.247, 16.18], [7.107, 9.671, 23.571], [9.747, 9.652, 18.203], [3.326, 2.676, 22.186], [5.854, 9.67, 21.988], [9.688, 4.425, 22.463], [0.559, 0.924, 23.939], [3.564, 3.966, 16.671], [8.575, 9.674, 22.178], [3.949, 6.198, 18.378], [4.77, 9.751, 18.282], [4.437, 7.928, 22.476], [4.8, 2.629, 18.401], [8.255, 7.923, 23.994], [3.0, 4.425, 23.998], [4.592, 8.119, 20.303], [5.812, 4.427, 23.946], [1.407, 4.748, 18.994], [8.252, 4.425, 23.99], [1.85, 9.674, 23.571], [9.857, 4.404, 20.377], [0.558, 7.925, 23.939], [9.08, 6.317, 18.27], [10.188, 0.927, 20.274], [6.027, 2.597, 19.981], [9.538, 7.876, 15.863], [0.504, 2.815, 19.838], [0.601, 6.169, 21.982], [6.488, 7.596, 16.448], [1.851, 6.172, 23.57], [7.107, 6.175, 23.571], [1.395, 7.632, 18.945], [1.865, 1.077, 17.056], [2.287, 9.943, 19.132], [9.688, 0.926, 22.465], [3.323, 9.677, 22.186], [2.999, 0.925, 24.001], [3.324, 6.176, 22.184], [0.598, 2.673, 21.984], [8.254, 0.923, 23.993], [4.439, 0.926, 22.477], [7.195, 0.895, 19.447], [8.193, 8.124, 17.293], [0.444, 9.539, 19.834], [5.969, 9.698, 19.908], [4.44, 4.427, 22.474], [9.835, 3.816, 15.713], [3.344, 4.277, 18.688], [4.601, 4.257, 20.33], [0.6, 9.67, 21.984], [8.571, 2.674, 22.177], [1.852, 2.674, 23.57], [2.998, 7.925, 23.999], [10.56, 6.209, 19.64], [0.938, 9.291, 16.32], [3.622, 2.259, 13.056], [4.311, 5.246, 10.47], [7.49, 10.029, 16.798], [7.234, 8.412, 19.166], [7.958, 1.568, 14.564], [7.329, 2.196, 16.834], [6.296, 4.69, 16.778], [4.457, 6.166, 15.97], [6.259, 6.156, 19.618], [6.362, 10.233, 13.75], [9.809, 5.926, 14.558], [5.407, 9.574, 16.048], [8.01, 5.091, 13.13], [8.349, 4.242, 17.496], [2.38, 2.438, 19.309], [1.3, 1.796, 14.344]]}, "run_times": ["melt and quench of 2 cells with the learned potential PET-MAD, 64 runs (161 atoms): 1,931 to 5,747 s each on 4 vCPUs (AMD EPYC, Intel Xeon).", "r²SCAN relaxation in VASP, 128 runs (161 atoms): 1,063 to 5,224 s each on 16 vCPUs (AMD EPYC, Intel Xeon).", "HSE06 single point in VASP, 4 runs (161 atoms): 1,303 to 2,457 s each on 16 vCPUs (AMD EPYC, Intel Xeon)."]}